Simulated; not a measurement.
{"formula": "MgZr3As4", "space_group": "Cmmm", "property": "Bader charges", "method": {"name": "r²SCAN, with Bader's analysis of the density", "program": "our DFT code", "known_error": "In our tests on over 100 crystals, our DFT code's and VASP's mean charges of an element differed by 0.01 e in the median, and by about 0.3 e at most, in perchlorates, where our DFT code's match a calculation with all the electrons."}, "notes": ["Sites are numbered by element in the order of the structure's list, and are given only where an element's atoms differ by 0.05 e or more.", "A Bader charge is not an oxidation state: in a salt it's usually smaller, and in an alloy it also counts how the atoms share the space.", "Our own script averages the atoms' charges, and gives any maximum of the density on a bond between two like atoms of a non-metal or metalloid to those atoms.", "Electrons between the atoms, as in an electride, count as an atom's unless the density has a maximum there."], "structure": {"cell": {"a": 7.749, "b": 10.96, "c": 3.853}, "sites": [["Mg", "2a", 0, 0, 0], ["Zr", "2b", 0.5, 0, 0], ["Zr", "4f", 0.25, 0.25, 0.5], ["As", "4h", 0.2478, 0, 0.5], ["As", "4i", 0, 0.2491, 0]], "relaxed_in": "r²SCAN", "starting_structure": "a calculated one from the Alexandria database"}, "values": {"mean_charges_e": {"Mg": 1.68, "Zr": 1.74, "As": -1.72}, "charges_of_unlike_sites_e": {"As1": -1.75, "As2": -1.7}, "mean_basin_volumes_Å3": {"Mg": 5.9, "Zr": 14.5, "As": 28.6}}, "ground_state": {"method": "r²SCAN", "program": "our DFT code", "energy_above_hull_meV_per_atom": 33, "magnetic_order": "none"}, "run_times": {"this_property": ["Our DFT code, r²SCAN single point with Bader charges (8 atoms, 600 k-points): 32 s on 4 vCPUs (AMD EPYC)."]}}